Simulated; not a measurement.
{"fragment": "CH3CH2I", "formula": "C2H5I", "covered_by": "Me-amd*, 4 in the cell, or 2.5 a nm²", "abbreviations": {"Me-amd": "N,N'-dimethylacetamidinate, C4H9N2"}, "face": "Rh(111)", "about": "Part of a network of reactions for the thermal atomic layer deposition of Rh on itself. The slab was cut from the crystal at rev-vdW-DF2's lattice (a = 3.811 Å), and is 6.6 Å thick, with its lowest 50% of atoms held. In rev-vdW-DF2's tests of this slab with Cl, CO and an adatom, a finer k-mesh than the energies' moved an energy of adsorption by up to 0.01 eV (0.6%), a wider cell (where the site was the same) by 0.04 eV (2.1%), and more held layers by 0.06 eV (3.0%), where the percentages are of those energies' mean size. The clean slab has no moment in rev-vdW-DF2, but r²SCAN+rVV10 has a magnetic state that is 3 meV an atom lower, which isn't used.", "method": "Plane-wave PAW DFT in our DFT code. rev-vdW-DF2 made the structures and vibrations, from starts that learned potentials proposed, and r²SCAN+rVV10, optB88-vdW and RPBE are single points on those structures. optB88-vdW is close kin to rev-vdW-DF2, so their agreement shows little. RPBE has no dispersion, so it binds large fragments too weakly, to the slab and to each other. A star marks what is adsorbed. Energies are electronic, with no zero-point energy unless they say so. PET-MAD ran with D3 dispersion. The slab is Rh100, with its lowest 50 atoms held, in a cell of 1.57 nm² by 25 Å, with a dipole correction. Its k-mesh is 2×2 shifted for structures and 3×3 for energies, which are extrapolated from a Gaussian smearing of 0.2 eV. Each energy had a search for lower electronic states. rev-vdW-DF2's also tested for a magnet, and the other methods have spin only where it found one. In a bond or a structure the slab's atoms are marked (s) and the layer's (l), and z is from the slab's highest atom under the layer alone. Atoms count as bonded within 1.22 times the sum of their covalent radii plus 0.1 Å, and hollows of different stacking aren't told apart. Wavenumbers are with the slab held still, so by the reduced mass the stretch of a bond to one of its atoms is too low, by up to about half where that atom is much the lighter. The layer is held still too, so the stretch of a heavy atom's bond to one of its light atoms can be several times too low. The layer's copies are spectators, and whatever the equation names is added to them. Every structure has that same count, which stay whole on the slab but are arranged anew, and its energy is taken against the layer alone, as its own search arranged it, which needn't be the lowest way. What is added can squeeze the spectators into the rest of a small cell, which can cost more than on a wide face at this coverage. Only a metal atom that is added, bare or in a complex, may bond to spectators, and not if one of its ligands is their like. Any other bond to one counts as another species, and so as another step. Whether such a layer would form, or last at a process's temperature, isn't tested here.", "the_layer_alone_in_rev-vdW-DF2": {"copies_by_their_bonds": {"N to 1 Rh (×2)": 4}}, "known_errors": ["Against 9 binding energies of H, O and small molecules on Ru, Rh and Ir, derived from measurements, the mean absolute error was 0.33 eV (29% of the mean size) in rev-vdW-DF2, 0.49 (43%) in r²SCAN+rVV10, 0.33 (29%) in optB88-vdW and 0.29 (25%) in RPBE. In rev-vdW-DF2, all of them were too strong. RPBE's error is mostly that of NH₃ and two alkanes, which it binds too weakly or not at all. In rev-vdW-DF2, 7 differences between them of over 0.2 eV (0.61 on average) were 25% off, and 100% had the right sign. So rev-vdW-DF2 missed our pass mark (0.2 eV and 25%, with differences under 50% off and 85% right in sign). Trends between faces are barely tested. No measured case had a halogen, a precursor or a large ligand, or was on Mo or a compound.", "That check is of clean faces. Among spectators only two values were checked, water's binding among O on Ru and CO's barrier to burning among O on Rh (with 0.44 of a layer, against the measured 0.5), and the mean absolute error was 0.18 eV (20% of the mean size) in rev-vdW-DF2, 0.33 (37%) in r²SCAN+rVV10, 0.18 (21%) in optB88-vdW and 0.27 (30%) in RPBE. These are too few for a pass.", "A lower arrangement may exist. A fragment that is no step's reactant has seldom had such a start.", "Of 161 random states and tops on covered faces, a search twice as long from another seed found one lower by over 0.1 eV for 29 (18%), by 1.12 eV at most, and only a higher one for 25. It found one for 1 of the 2 that had none.", "In 14 random cases with no spin in the narrower cells, VASP's r²SCAN+rVV10 gave the saddles' heights over their two ends within 0.008 eV of this program's on average (1.0% of their mean size), and 0.04 eV at worst."], "search": "The learned potential PET-MAD relaxed 73 starts, and then 32 changes to the lowest. Another learned potential relaxed the lowest again. DFT relaxed 4 of the proposed structures.", "reaction": "CH3CH2I(g) → CH3CH2I*", "its_energy_eV": {"covered": {"rev-vdW-DF2": -1.03, "r²SCAN+rVV10": -1.24, "optB88-vdW": -1.1, "RPBE": 0.47, "range": "1.71 eV, 178% of their mean size (0.21 eV without RPBE)", "signs": "differ, but only by RPBE's"}, "clean": {"rev-vdW-DF2": -1.34, "r²SCAN+rVV10": -1.57, "optB88-vdW": -1.32, "RPBE": -0.32}}, "rise_from_the_clean_face_eV": {"rev-vdW-DF2": 0.31, "optB88-vdW": 0.23, "RPBE": 0.79, "signs": "agree"}, "in_rev-vdW-DF2": {"bonded": "I to 3 Rh", "bonded_on_the_clean_face": "I to 3 Rh", "bonds_to_the_slab_Å": {"I8–Rh(s)": [2.69, 2.73, 2.85]}, "own_bonds_Å": {"C1–H2": 1.1, "C1–H3": 1.11, "C1–H4": 1.1, "C1–C5": 1.51, "C5–H6": 1.09, "C5–H7": 1.09, "C5–I8": 2.3}, "bader_charge_e": 0.1, "bader_charges_e": {"C1": 0.03, "H2": -0.01, "H3": -0.0, "H4": -0.01, "C5": -0.15, "H6": 0.05, "H7": 0.04, "I8": 0.16}, "work_function_eV": {"the_layer_alone": 3.09, "with_it": 2.99}, "wavenumbers_cm-1": "50 52 62 67 98 114 200 220 369 685 876 910 1018 1082 1186 1351 1420 1431 1439 2899 2959 2987 3041 3116", "to_the_nearest_spectators_Å": ["H6–N(l) 2.43", "H7–C(l) 2.52", "I8–H(l) 3.14"], "structure_Å": "C1 0.00 0.00 4.99; H2 -0.96 0.47 5.26; H3 0.76 0.41 5.68; H4 -0.09 -1.08 5.21; C5 0.38 0.26 3.56; H6 1.27 -0.26 3.20; H7 0.38 1.31 3.26; I8 -1.24 -0.60 2.16; Rh(s) 0.00 -1.40 -0.09; Rh(s) -1.36 0.94 -0.08; Rh(s) -2.73 -1.42 -0.12; N(l) 2.85 -1.69 2.03; C(l) 1.13 3.66 2.73; H(l) -4.12 -0.69 3.40"}, "notes": ["Some of the clean face's values are from a cell of another width."], "run_times": ["a search for a fragment's layers with the learned potential PET-MAD (220 atoms): 6,507 s on 16 vCPUs (AMD EPYC).", "anneals by molecular dynamics, and relaxations with a learned potential, and not DFT (160 atoms): 91 s on one shared H100.", "relaxations with a learned potential, and not DFT, 2 runs (160 to 168 atoms): 2 s each on one shared H100.", "rev-vdW-DF2 relaxation of a slab in our DFT code, 8 runs (160 to 168 atoms): 304 to 2,566 s each on 16 vCPUs (AMD EPYC, Intel Xeon).", "rev-vdW-DF2 single point on a slab in our DFT code, with a search for lower electronic states, 3 runs (160 to 168 atoms): 145 to 3,317 s each on 16 vCPUs (AMD EPYC, Intel Xeon).", "a search for a fragment's poses with the learned potential PET-MAD (108 atoms): 525 s on 16 vCPUs (Intel Xeon).", "a search for a fragment's poses among spectators with the learned potential PET-MAD (168 atoms): 943 s on 16 vCPUs (AMD EPYC).", "r²SCAN+rVV10 single point on a slab in our DFT code, with a search for lower electronic states, 2 runs (160 to 168 atoms): 426 to 936 s each on 16 vCPUs (AMD EPYC, Intel Xeon).", "optB88-vdW single point on a slab in our DFT code, with a search for lower electronic states, 2 runs (160 to 168 atoms): 123 to 295 s each on 16 vCPUs (AMD EPYC, Intel Xeon).", "RPBE single point on a slab in our DFT code, with a search for lower electronic states, 2 runs (160 to 168 atoms): 133 to 175 s each on 16 vCPUs (AMD EPYC, Intel Xeon).", "rev-vdW-DF2 force constants of an adsorbate by finite differences in our DFT code, 2 runs (168 atoms): 1,358 to 3,528 s each on 16 vCPUs (Intel Xeon)."]}